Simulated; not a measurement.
{"material": "C2/m CuAl(11-2) on P2₁/m TaSe₃(001)", "family": "joints between two conductors", "design": {"substrate": "TaSe3", "film": "CuAl", "fit": 1}, "method": "One abrupt interface between two stoichiometric slabs in vacuum, at 0 K, with the film strained to the substrate. Indices are on the axes of each space group's standard setting. Each crystal was relaxed beforehand in r²SCAN+rVV10 in VASP. The learned potential PET-MAD ranked its faces and endings, and with D3 chose the arrangement, and but for magnetic metals and some other magnets set the film's thinning and inner displacements and each slab's far face, which DFT holds as they are. r²SCAN+rVV10 in our DFT code (PAW, 480 eV, dipole correction) relaxed up to 6 Å on each side of the interface, and the same atoms of each slab alone, for up to three pairs of endings. The values are those of the pair with the highest work of separation less the cost of its two cuts, which is the potential's less what the bare slabs gain in DFT.", "check_against_measurements": {"summary": "The works were compared with published values for 30 pairs. The 6 pairs of solid elements, whose values rest on estimated surface energies, were 0.27 J/m² off (root mean square), but the 24 of a metal on a carbide, nitride or boride, mostly measured as liquid drops and then raised by 28% (the median by which the solid metals' calculated surface energies exceed their liquids' measured surface tensions), were 1.3 J/m² too high on average, and their differences hardly beat predicting none (1.15 against 1.26 J/m²). The work functions of 41 faces, nearly all of elements, were 0.31 eV off, and 0.11 eV too low on average. Works between other compounds, and the distance, are unchecked. About a fifth of the library was added after this comparison: most of its magnets, ordered alloys and semimetals, every crystal of over 24 atoms, and those with Pr, Nd or a noble gas.", "properties": {"work of separation": {"bar": "missed, with an error in a change of 1.18 J/m², against a bar of 0.45 and 1.44 for predicting no change", "least_change_taken_as_resolved": "1.45 J/m²"}, "contact potential": {"bar": "missed, with an error in a change of 0.41 eV, against a bar of 0.30 and 0.82 for predicting no change", "least_change_taken_as_resolved": "0.45 eV"}}}, "warnings": ["Nothing tests how far the two crystals would react in time, or whether this interface could be grown. Other faces, endings or oxygen contents can give very different values."], "substrate": {"formula": "TaSe3", "space_group": "P2_1/m", "lattice_lengths_A": [9.876, 3.516, 10.539], "face": "(001)", "cells_in_the_ending": 1, "outer_planes_before_relaxing": "Se, Se₂ at 0.6 Å, Ta at 1.1 Å, Ta at 2.5 Å", "on_the_relaxed_bare_face": "each element's outermost atom lies at a depth of 0.0 Å for Se and 1.4 Å for Ta", "bare_work_function_eV": 5.6}, "film": {"formula": "CuAl", "space_group": "C2/m", "lattice_lengths_A": [11.932, 4.062, 6.834], "face": "(11-2)", "cells_in_the_ending": 1, "outer_planes_before_relaxing": "Cu, CuAl at 0.6 Å, CuAl₂ at 1.1 Å, CuAl at 1.5 Å", "on_the_relaxed_bare_face": "each element's outermost atom lies at a depth of 0.0 Å for Cu and 0.6 Å for Al", "note": "The lattice lengths are the unstrained crystal's, and the bare levels the strained film's.", "bare_work_function_eV": 4.36}, "fit": "2 cells of CuAl(11-2) on 3 of TaSe₃(001), with [111] along [1-10], in 104.2 Å² and 196 atoms; the film is strained by +0.7% and −3.8% in the plane and +1.5% along its normal", "values": {"work_of_separation_J_per_m2": 1.14, "shortest_distance_across_A": 2.38, "contact_potential_eV": -1.25}, "standard_errors": {}, "definitions": {"work_of_separation_J_per_m2": "The energy to part the interface into two relaxed slabs, with the film still strained.", "shortest_distance_across_A": "The shortest distance between an atom of the substrate and one of the film.", "contact_potential_eV": "The film's work function less the substrate's, on the bare faces that join."}, "search": ["the learned potential PET-MAD, with D3's dispersion, relaxed 48 placings of 3 pairs of endings, and has a work of separation of 1.26 J/m² for this one", "TaSe₃ ends, before relaxing and in one cell of its face, in Se, Se₂ at 0.6 Å, Ta at 1.1 Å, Ta at 2.5 Å", "CuAl ends, before relaxing and in one cell of its face, in Cu, CuAl at 0.6 Å, CuAl₂ at 1.1 Å, CuAl at 1.5 Å"], "other_endings": ["in the same DFT with CuAl ending in Cu, Cu at 0.6 Å, CuAl at 1.1 Å, CuAl₂ at 1.7 Å, which ranks 0.05 J/m² behind: contact potential −1.37 eV and work of separation 1.24 J/m², with a bare work function of 4.24 eV for CuAl and Cu–Se nearest across (its joined cell's furthest atom, of Al, moved 0.76 Å)", "in the same DFT with CuAl ending in CuAl, CuAl₂ at 0.6 Å, CuAl at 0.9 Å, CuAl at 1.4 Å, which ranks 0.11 J/m² behind: contact potential −1.23 eV and work of separation 1.03 J/m², with a bare work function of 4.38 eV for CuAl and Cu–Se nearest across (its joined cell's furthest atom, of Al, moved 0.71 Å)"], "bonding": "shortest distance across 2.38 Å (Cu–Se, the film's atom first); contacts within 1.17 times their covalent radii and 0.7 Å of both atoms' shortest: Cu–Se 5.8 per nm² at 2.38–2.50 Å, Al–Se 4.8 per nm² at 2.54–2.78 Å, Cu–Ta 1.0 per nm² at 3.03 Å", "structure": {"cell_A": [[3.516, 9.876, 0.0], [-10.548, 0.0, 0.0], [0.0, 0.0, 46.08]], "symbols": "Se Se Se Ta Ta Se Se Se Se Se Se Ta Ta Se Se Se Se Se Se Ta Ta Se Se Se Se Se Se Ta Ta Se Se Se Se Se Se Ta Ta Se Se Se Se Se Se Ta Ta Se Se Se Se Se Se Ta Ta Se Se Se Se Se Se Ta Ta Se Se Se Se Se Se Ta Ta Se Se Se Se Se Se Ta Ta Se Se Se Se Se Se Ta Ta Se Se Se Se Se Se Ta Ta Se Se Se Cu Al Al Cu Al Cu Al Al Cu Cu Cu Al Al Cu Al Cu Al Al Cu Cu Cu Al Al Cu Al Cu Al Al Cu Cu Cu Al Al Cu Al Cu Al Al Cu Cu Cu Al Al Cu Al Cu Al Al Cu Cu Cu Al Al Cu Al Cu Al Al Cu Cu Cu Al Al Cu Al Cu Al Al Cu Cu Cu Al Al Cu Al Cu Al Al Cu Cu Cu Al Al Cu Al Cu Al Al Cu Cu Cu Al Al Cu Al Cu Al Al Cu Cu", "substrate_atoms": 96, "positions_from_the_learned_potential_A": [[-4.4, 9.42, 7.04], [-4.4, 6.3, 7.73], [-6.16, 3.51, 7.98], [-6.16, 8.17, 8.44], [-4.4, 4.4, 9.72], [-4.4, 9.16, 10.12], [-6.15, 2.49, 10.27], [-6.15, 6.25, 10.44], [-4.39, 4.48, 12.47], [-4.39, 8.24, 12.57], [-6.15, 1.61, 12.85], [-6.15, 6.35, 13.17], [-4.39, 2.58, 14.56], [-4.39, 7.17, 14.92], [-6.15, 4.47, 15.16], [-6.15, 0.93, 15.64], [-4.39, 2.91, 17.36], [-4.39, 9.25, 17.84], [-6.15, 6.55, 18.09], [-6.15, 1.26, 18.45], [-4.39, 7.37, 19.83], [-4.39, 2.24, 20.15], [-6.15, 5.48, 20.43], [-6.15, 9.24, 20.53], [-4.39, 7.5, 22.61], [-4.39, 1.39, 22.6], [-6.14, 4.59, 22.76], [-6.16, 9.4, 23.28], [-4.43, 5.52, 24.53], [-4.37, 0.42, 25.05], [-6.17, 7.32, 25.31], [-6.22, 3.79, 25.45], [-0.88, 9.42, 7.04], [-0.88, 6.3, 7.73], [-2.64, 3.51, 7.98], [-2.64, 8.17, 8.44], [-0.88, 4.4, 9.72], [-0.88, 9.16, 10.12], [-2.63, 2.49, 10.27], [-2.64, 6.25, 10.44], [-0.88, 4.48, 12.47], [-0.88, 8.24, 12.57], [-2.64, 1.61, 12.85], [-2.64, 6.35, 13.17], [-0.88, 2.58, 14.56], [-0.88, 7.17, 14.92], [-2.64, 4.47, 15.16], [-2.64, 0.93, 15.64], [-0.88, 2.91, 17.36], [-0.88, 9.25, 17.84], [-2.64, 6.55, 18.09], [-2.64, 1.26, 18.45], [-0.88, 7.37, 19.83], [-0.88, 2.24, 20.15], [-2.64, 5.48, 20.43], [-2.64, 9.24, 20.53], [-0.89, 7.5, 22.58], [-0.88, 1.39, 22.6], [-2.64, 4.55, 22.9], [-2.64, 9.38, 23.32], [-0.89, 5.53, 24.53], [-0.86, 0.4, 25.11], [-2.64, 7.37, 25.33], [-2.63, 4.08, 25.94], [2.63, 9.42, 7.04], [-7.92, 6.3, 7.73], [0.88, 3.51, 7.98], [0.88, 8.17, 8.44], [-7.91, 4.4, 9.72], [2.64, 9.16, 10.12], [0.88, 2.49, 10.27], [0.88, 6.25, 10.44], [-7.91, 4.48, 12.47], [2.64, 8.24, 12.57], [-9.67, 1.61, 12.85], [0.88, 6.35, 13.17], [-7.91, 2.58, 14.56], [-7.91, 7.17, 14.92], [0.88, 4.47, 15.16], [-9.67, 0.93, 15.64], [-7.91, 2.91, 17.36], [2.64, 9.25, 17.84], [0.88, 6.55, 18.09], [-9.67, 1.26, 18.45], [-7.91, 7.37, 19.83], [-7.91, 2.24, 20.15], [0.88, 5.48, 20.43], [0.88, 9.24, 20.53], [2.65, 7.51, 22.56], [-7.9, 1.37, 22.63], [0.85, 4.54, 22.88], [0.9, 9.38, 23.28], [-7.89, 5.54, 24.44], [-7.96, 0.35, 25.09], [0.88, 7.41, 25.22], [0.93, 4.24, 25.96], [-4.86, 1.41, 39.04], [-6.09, 7.2, 38.72], [-3.22, 9.82, 38.67], [-5.88, 9.66, 38.57], [2.26, 8.67, 38.69], [-6.94, 2.45, 38.3], [-9.4, 2.25, 38.21], [-7.09, 4.84, 37.78], [-0.9, 0.86, 37.67], [-4.38, 8.2, 37.23], [-7.97, 0.71, 36.61], [-5.41, 1.6, 36.54], [-6.49, 9.13, 36.22], [-5.47, 4.05, 36.07], [-7.77, 2.93, 35.93], [0.49, 1.82, 35.71], [-5.55, 6.59, 35.64], [-3.05, 9.24, 35.23], [-4.05, 0.19, 35.14], [-7.55, 7.55, 34.62], [-0.53, 0.07, 34.1], [-8.54, 0.91, 34.06], [-6.08, 3.56, 33.67], [-8.58, 3.41, 33.52], [-0.33, 2.28, 33.36], [-6.15, 6.09, 33.2], [-5.13, 1.0, 33.06], [-6.19, 8.59, 32.66], [-3.67, 9.43, 32.63], [-7.18, 1.95, 32.11], [-7.17, 4.38, 31.59], [-1.12, 0.23, 31.47], [-9.19, 2.89, 31.12], [-4.68, 7.68, 31.01], [-6.97, 6.6, 30.83], [-5.74, 0.54, 30.66], [-8.26, 0.36, 30.5], [-5.8, 3.01, 30.22], [-6.78, 8.8, 30.0], [0.22, 1.31, 29.45], [-3.28, 8.67, 29.06], [-7.74, 4.6, 29.05], [-5.3, 7.29, 28.51], [-4.34, 2.08, 28.56], [-6.5, 0.92, 28.13], [-5.27, 9.78, 28.05], [2.7, 9.58, 27.8], [-8.78, 2.39, 27.8], [-6.36, 3.22, 27.76], [-3.02, 0.65, 27.1], [2.17, 6.35, 39.04], [-2.58, 2.26, 38.72], [0.29, 4.88, 38.67], [-2.37, 4.72, 38.57], [-4.78, 3.73, 38.69], [0.09, 7.39, 38.3], [-2.36, 7.19, 38.21], [-0.06, 9.78, 37.78], [-4.41, 5.8, 37.67], [-0.86, 3.26, 37.23], [-0.94, 5.65, 36.61], [1.62, 6.54, 36.54], [-2.98, 4.19, 36.22], [1.56, 8.99, 36.07], [-0.74, 7.87, 35.93], [-3.03, 6.76, 35.71], [-2.03, 1.65, 35.64], [0.46, 4.31, 35.23], [-7.57, 5.13, 35.14], [-4.04, 2.61, 34.62], [-4.04, 5.01, 34.1], [-1.51, 5.85, 34.06], [0.95, 8.5, 33.67], [-1.55, 8.35, 33.52], [-3.85, 7.22, 33.36], [-2.64, 1.16, 33.2], [1.9, 5.94, 33.06], [-2.68, 3.65, 32.66], [-0.16, 4.49, 32.63], [-0.14, 6.89, 32.1], [-0.13, 9.29, 31.56], [-4.64, 5.21, 31.49], [-2.17, 7.86, 31.11], [-1.17, 2.7, 31.04], [-3.45, 1.62, 30.83], [1.27, 5.48, 30.66], [-1.25, 5.31, 30.53], [1.22, 7.93, 30.11], [-3.25, 3.85, 30.09], [-3.29, 6.27, 29.53], [0.17, 3.72, 29.18], [-0.75, 9.46, 28.96], [-1.84, 2.28, 28.55], [-7.82, 7.01, 28.48], [0.53, 5.76, 28.0], [-1.8, 4.81, 28.16], [-4.3, 4.64, 27.96], [-1.79, 7.27, 27.72], [0.67, 8.09, 27.58], [-6.33, 5.61, 27.04]], "relaxed_positions_A": [[-4.4, 9.42, 7.04], [-4.4, 6.3, 7.73], [-6.16, 3.51, 7.98], [-6.16, 8.17, 8.44], [-4.4, 4.4, 9.72], [-4.4, 9.16, 10.12], [-6.15, 2.49, 10.27], [-6.15, 6.25, 10.44], [-4.39, 4.48, 12.47], [-4.39, 8.24, 12.57], [-6.15, 1.61, 12.85], [-6.15, 6.35, 13.17], [-4.39, 2.58, 14.56], [-4.39, 7.17, 14.92], [-6.15, 4.47, 15.16], [-6.15, 0.93, 15.64], [-4.39, 2.91, 17.36], [-4.39, 9.25, 17.84], [-6.15, 6.55, 18.09], [-6.15, 1.26, 18.45], [-4.39, 7.37, 19.83], [-4.39, 2.24, 20.15], [-6.15, 5.48, 20.43], [-6.15, 9.24, 20.53], [-4.39, 7.52, 22.63], [-4.39, 1.39, 22.61], [-6.12, 4.6, 22.8], [-6.14, 9.42, 23.28], [-4.43, 5.5, 24.6], [-4.34, 0.37, 25.08], [-6.17, 7.27, 25.34], [-6.26, 3.75, 25.47], [-0.88, 9.42, 7.04], [-0.88, 6.3, 7.73], [-2.64, 3.51, 7.98], [-2.64, 8.17, 8.44], [-0.88, 4.4, 9.72], [-0.88, 9.16, 10.12], [-2.63, 2.49, 10.27], [-2.64, 6.25, 10.44], [-0.88, 4.48, 12.47], [-0.88, 8.24, 12.57], [-2.64, 1.61, 12.85], [-2.64, 6.35, 13.17], [-0.88, 2.58, 14.56], [-0.88, 7.17, 14.92], [-2.64, 4.47, 15.16], [-2.64, 0.93, 15.64], [-0.88, 2.91, 17.36], [-0.88, 9.25, 17.84], [-2.64, 6.55, 18.09], [-2.64, 1.26, 18.45], [-0.88, 7.37, 19.83], [-0.88, 2.24, 20.15], [-2.64, 5.48, 20.43], [-2.64, 9.24, 20.53], [-0.88, 7.52, 22.6], [-0.87, 1.39, 22.59], [-2.64, 4.57, 22.95], [-2.63, 9.39, 23.33], [-0.88, 5.53, 24.57], [-0.84, 0.36, 25.11], [-2.64, 7.35, 25.35], [-2.59, 4.02, 25.95], [2.63, 9.42, 7.04], [-7.92, 6.3, 7.73], [0.88, 3.51, 7.98], [0.88, 8.17, 8.44], [-7.91, 4.4, 9.72], [2.64, 9.16, 10.12], [0.88, 2.49, 10.27], [0.88, 6.25, 10.44], [-7.91, 4.48, 12.47], [2.64, 8.24, 12.57], [-9.67, 1.61, 12.85], [0.88, 6.35, 13.17], [-7.91, 2.58, 14.56], [-7.91, 7.17, 14.92], [0.88, 4.47, 15.16], [-9.67, 0.93, 15.64], [-7.91, 2.91, 17.36], [2.64, 9.25, 17.84], [0.88, 6.55, 18.09], [-9.67, 1.26, 18.45], [-7.91, 7.37, 19.83], [-7.91, 2.24, 20.15], [0.88, 5.48, 20.43], [0.88, 9.24, 20.53], [2.66, 7.53, 22.58], [-7.89, 1.39, 22.62], [0.85, 4.55, 22.9], [0.9, 9.39, 23.29], [-7.89, 5.53, 24.48], [-7.95, 0.31, 25.1], [0.88, 7.41, 25.24], [0.93, 4.2, 25.97], [-4.9, 1.4, 39.12], [-6.13, 7.19, 38.81], [-3.26, 9.81, 38.76], [-5.92, 9.65, 38.66], [2.21, 8.66, 38.77], [-6.98, 2.44, 38.38], [-9.44, 2.24, 38.3], [-7.13, 4.83, 37.87], [-0.94, 0.85, 37.76], [-4.42, 8.19, 37.31], [-8.01, 0.7, 36.7], [-5.45, 1.59, 36.63], [-6.53, 9.12, 36.31], [-5.51, 4.04, 36.16], [-7.81, 2.92, 36.01], [0.45, 1.81, 35.8], [-5.59, 6.58, 35.73], [-3.09, 9.24, 35.32], [-4.09, 0.18, 35.23], [-7.6, 7.54, 34.7], [-0.57, 0.06, 34.18], [-8.58, 0.91, 34.15], [-6.12, 3.55, 33.75], [-8.62, 3.4, 33.61], [-0.38, 2.27, 33.45], [-6.2, 6.08, 33.29], [-5.18, 0.99, 33.15], [-6.23, 8.58, 32.75], [-3.72, 9.42, 32.72], [-7.22, 1.94, 32.19], [-7.19, 4.37, 31.64], [-1.16, 0.24, 31.52], [-9.23, 2.89, 31.2], [-4.71, 7.66, 31.06], [-7.01, 6.59, 30.89], [-5.79, 0.53, 30.74], [-8.27, 0.34, 30.56], [-5.84, 2.99, 30.25], [-6.8, 8.79, 30.06], [0.21, 1.3, 29.51], [-3.29, 8.65, 29.1], [-7.75, 4.6, 29.09], [-5.31, 7.26, 28.57], [-4.34, 2.1, 28.58], [-6.49, 0.87, 28.11], [-5.3, 9.76, 28.13], [2.69, 9.57, 27.81], [-8.77, 2.37, 27.87], [-6.38, 3.19, 27.78], [-3.06, 0.62, 27.18], [2.13, 6.34, 39.12], [-2.62, 2.25, 38.81], [0.25, 4.87, 38.76], [-2.41, 4.72, 38.66], [-4.82, 3.72, 38.77], [0.05, 7.38, 38.38], [-2.41, 7.18, 38.3], [-0.1, 9.77, 37.87], [-4.45, 5.79, 37.76], [-0.9, 3.25, 37.31], [-0.98, 5.64, 36.7], [1.58, 6.53, 36.63], [-3.02, 4.18, 36.31], [1.52, 8.98, 36.16], [-0.78, 7.86, 36.01], [-3.07, 6.75, 35.8], [-2.07, 1.64, 35.73], [0.42, 4.3, 35.32], [-7.61, 5.12, 35.23], [-4.08, 2.6, 34.7], [-4.08, 5.0, 34.18], [-1.55, 5.84, 34.15], [0.91, 8.49, 33.75], [-1.59, 8.34, 33.61], [-3.89, 7.21, 33.45], [-2.68, 1.15, 33.29], [1.86, 5.93, 33.15], [-2.72, 3.64, 32.75], [-0.2, 4.48, 32.72], [-0.18, 6.88, 32.16], [-0.14, 9.27, 31.6], [-4.67, 5.2, 31.56], [-2.21, 7.86, 31.18], [-1.2, 2.7, 31.08], [-3.49, 1.62, 30.88], [1.24, 5.47, 30.74], [-1.25, 5.28, 30.58], [1.21, 7.92, 30.15], [-3.28, 3.85, 30.14], [-3.28, 6.25, 29.58], [0.2, 3.72, 29.21], [-0.78, 9.46, 29.03], [-1.85, 2.28, 28.59], [-7.82, 7.0, 28.5], [0.54, 5.73, 27.98], [-1.8, 4.81, 28.18], [-4.28, 4.63, 27.96], [-1.8, 7.26, 27.74], [0.67, 8.07, 27.63], [-6.33, 5.61, 27.08]], "largest_force_eV_per_A": 0.019}, "run_times": ["structure search with the learned potential PET-MAD and D3 (196 atoms): 567 s on 16 vCPUs (AMD EPYC).", "r²SCAN+rVV10 relaxation of a slab in our DFT code, 7 runs (96 to 196 atoms): 105 to 817 s each on 16 vCPUs (AMD EPYC, Intel Xeon).", "r²SCAN+rVV10 single point of a slab in our DFT code, 3 runs (196 atoms): 343 to 590 s each on 60 vCPUs (AMD EPYC, Intel Xeon).", "r²SCAN+rVV10 single point of a slab in our DFT code, 4 runs (96 to 100 atoms): 146 to 203 s each on 16 vCPUs (AMD EPYC)."]}